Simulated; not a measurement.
{"formula": "Ag4HgGe2S7", "space_group": "Cc", "property": "point defect", "of": {"defect": "interstitial H"}, "method": {"name": "r²SCAN supercell at one k-point, searched from several starting structures in PBEsol, corrected for its size, and set against HSE06's band edges", "program": "VASP 6.6.1, with our DFT code for the band edges and the permittivity, and pydefect 0.10.1 for the correction", "known_error": "Hydrogen's levels were 0.07 eV from measured ones on average in eight semiconductors; formation energies were 0.5 eV off for Schottky and Frenkel pairs, nearly all in halides, and a like calculation of neutral oxygen vacancies was 0.8 eV off."}, "notes": ["Charges from +1 to −1 were calculated, in a supercell of 84 atoms whose images lie 10.6 Å apart. There, at one mean-value k-point, away from Γ, VASP relaxed twelve defect structures with PBEsol, and then, with r²SCAN, the best at each charge that the defect held. A relaxation stops, often at its first step in the second functional, once it is predicted to gain under 4 meV more in the first or 8 meV in the second, and that gain is counted. One that runs out of steps may have up to 50 meV left. The size correction (after Kumagai and Oba) uses a static permittivity of 11.6 to 14.5 by axis.", "H₂ is taken as no richer than at 1000 K and 1 bar, and all else is at 0 K. Steam and hydrogen's other gaseous compounds are counted only as solids at 0 K, so in a crystal that hydrogen reduces easily the true formation energy is higher.", "The remaining notes are on the crystal's structure and ground state.", "r²SCAN puts Cu's and Ag's filled d levels too high, so such a compound's gap is typically 0.6 to 1.1 eV too narrow, and can close."], "caution": "Some of these results are doubtful; see the notes after them.", "values": {"host_band_gap_eV": 1.62, "stable_charges": [1, -1], "further_charges_may_be_stable": true, "transition_levels": [{"charges": "+1/-1", "above_valence_band_eV": 1.52, "below_conduction_band_eV": 0.11}], "formation_energy_with_fermi_level_at_valence_band_top_eV": {"+1": 0.13, "-1": 3.17}, "formation_energy_with_fermi_level_in_mid_gap_eV": 0.95, "growth_for_these_energies": {"favours_the_defect": "most", "chemical_potentials_from_elements_at_0_K_eV": {"H": -0.71}, "in_equilibrium_with": ["H₂ gas at 1000 K and 1 bar"]}}, "structure": {"cell": {"a": 17.621, "b": 6.818, "c": 10.585, "beta": 92.79}, "sites": [["Ag", "4a", 0, 0.1067, 0], ["Ag", "4a", 0.0644, 0.2815, 0.3645], ["Ag", "4a", 0.2144, 0.3136, 0.0716], ["Ag", "4a", 0.2775, 0.1711, 0.4555], ["Hg", "4a", 0.4293, 0.1648, 0.186], ["Ge", "4a", 0.1385, 0.179, 0.7119], ["Ge", "4a", 0.3487, 0.3291, 0.7844], ["S", "4a", 0.0495, 0.3299, 0.8215], ["S", "4a", 0.1074, 0.1254, 0.1683], ["S", "4a", 0.1638, 0.3384, 0.5404], ["S", "4a", 0.2439, 0.1703, 0.8556], ["S", "4a", 0.3147, 0.3594, 0.2522], ["S", "4a", 0.3902, 0.1855, 0.6122], ["S", "4a", 0.4342, 0.2882, 0.9418]], "relaxed_in": "r²SCAN", "starting_structure": "a calculated one from the Materials Project"}, "ground_state": {"method": "r²SCAN", "program": "our DFT code", "energy_above_hull_meV_per_atom": 3, "magnetic_order": "none"}, "notes_on_the_results": {"notes": ["Aligned by the mean electrostatic potential, HSE06's valence-band top lies 0.49 eV below r²SCAN's, and its conduction-band bottom 0.21 eV above r²SCAN's, whose gap is 0.92 eV with the supercell's settings. These values leave out spin–orbit coupling, which hardly changes the ground state's gap. Unless it is said below, a deep level stays put while those edges move, so its depth changes by that edge's shift.", "The level (+1/−1) takes more than one electron at once, but there the charge 0 lies 0.09 eV higher by a hydrogen-like estimate, so near that a negative U isn't shown.", "At a charge of +1, it has 1 S at 1.37 Å, and one Ag atom has moved 0.9 Å away from it. At a charge of −1, it has 1 Ge at 1.57 Å, and one Ag atom has moved 0.7 Å away from it.", "The level (+1/−1) lies so near the conduction-band bottom that the charge −1 may not be stable. Only its likeliest places were calculated, so a lower one may have been missed. Only the nearest neighbours are listed, so longer bonds may be left out."]}, "run_times": {"this_property": ["Our DFT code, HSE06 single point with band energies (28 atoms, 30 k-points, bands at 3 k-points): 9.1 min on 32 vCPUs (AMD EPYC).", "Our DFT code, r²SCAN single point with band energies (28 atoms, 30 k-points, bands at 4 k-points): 18 s on 16 vCPUs (AMD EPYC).", "Our DFT code, r²SCAN DFPT Γ-point phonons, permittivity and Born charges with their ground state (28 atoms, 45 k-points, 144-point k-mesh for the density and further k-points of its own for the field's response): 14 min on 16 vCPUs (AMD EPYC).", "Our DFT code, r²SCAN DFPT Γ-point phonons with their ground state (28 atoms, 162 k-points): 23 min on 16 vCPUs (AMD EPYC).", "pydefect, finite-size charge corrections, 15 runs: 2 to 4 s each on 4 vCPUs (AMD EPYC), summing to 34 s.", "Its runs, timed or not, include those on the perfect crystal, and any on an element, but not those behind its hull of competing phases."]}}